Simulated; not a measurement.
{"material": "amorphous Si₆₇B₃₃ oxide", "family": "silicate glasses and oxynitrides", "design": {"base": "Si", "second": "B", "second_percent": 33, "third": null, "third_percent": 0, "fourth": null, "fourth_percent": 0, "nitrogen": 0}, "nominal_atomic_percent": {"B": 11.64, "O": 64.73, "Si": 23.63}, "method": "One cell of this glass, which learned potentials quenched from the melt and DFT then relaxed. One cell's values scatter about the glass's. Springs kept the hot anions from pairing. So fast a quench leaves more disorder than a real glass has, and the composition may really crystallise or unmix. VASP then calculated the cells in r²SCAN+rVV10 at one k-point, without spin. A cell counts as relaxed if no force is over 0.15 eV/Å. A learned potential proposes how the ions follow a strain or a field, and directions in which it slides are pinned. That can leave one cell's modulus a fifth too high. The moduli are Voigt's averages, an upper bound. Neighbours are counted within 1.32 times the cation's usual distance to its three nearest anions, and their means are over the cations. The mean bond length averages each kind of bond's median. The formation energy is from the elements' crystals and molecules, whose runs had their own cutoff and k-meshes, with no correction. The electrons' responses are plain r²SCAN's. The spectrum is of independent electrons on a finer mesh, with the empty bands raised by HSE06's shift. Tauc's line is fitted where α is 30,000 to 200,000 per cm, and no gap is given where it ends well below the cells' lowest transitions. The index is at 633 nm, from ε∞ in a finite field, with that spectrum's dispersion.", "check_against_measurements": {"summary": "Against measurements on dense films and bulk glasses of oxides and oxynitrides, this method's mean error, and its root-mean-square error in a change, were: density 1% low and 5% (45 cases); Young's modulus 18% low and 21% (29 cases); index 1% high and 3% (34 cases); dielectric constant κ 3% low and 37% (76 cases); Tauc gap 13% low and 23% (31 cases, and 1 with no value). Over amorphous materials of all sorts, they were 1% high and 2% for 50 bond lengths, and 1% high and 13% for 53 coordination numbers. No formation energy or thermal conductivity was compared.", "properties": {"density": {"bar": "met", "least_change_taken_as_resolved": "12%"}, "Young's modulus": {"bar": "missed, with an error in a change of 21% (23% among films), against a bar of 11% and 64% for predicting no change", "least_change_taken_as_resolved": "26%"}, "refractive index": {"bar": "missed, with an error in a change of 4.1% among films, against a bar of 3.5% and 19% for predicting no change", "least_change_taken_as_resolved": "7%"}, "dielectric constant κ": {"bar": "missed, with an error in a change of 37% (45% among films), against a bar of 15% and 90% for predicting no change", "least_change_taken_as_resolved": "57%"}, "Tauc gap": {"bar": "missed, with an error in a change of 23%, against a bar of 9% and 39% for predicting no change", "least_change_taken_as_resolved": "26%"}, "mean bond length": {"bar": "missed, with an error in a change of 2.7% among films, against a bar of 2% and 22% for predicting no change", "least_change_taken_as_resolved": "4%"}, "mean coordination number": {"bar": "missed, with an error in a change of 13% (15% among films), against a bar of 10% and 69% for predicting no change", "least_change_taken_as_resolved": "17%"}}}, "caution": "Some of these results are doubtful; see the notes after them.", "atoms_in_the_cell": {"B": 12, "O": 66, "Si": 24}, "density_g_per_cm3": 2.021, "youngs_modulus_gpa": 41.194, "mean_coordination": 3.639, "mean_bond_length_angstrom": 1.55, "formation_energy_ev_per_atom": -2.841, "static_dielectric_constant": 3.464, "refractive_index": 1.442, "tauc_gap_ev": 8.553, "bulk_modulus_gpa": 19.691, "shear_modulus_gpa": 17.89, "electronic_dielectric_constant": 2.058, "hse06_gap_between_levels_at_gamma_ev": 7.512, "failures": [], "structure_from_the_learned_potential": {"cubic_cell_side_angstrom": 11.453, "positions_angstrom": {"B": [[5.336, 9.824, 1.447], [0.059, 4.553, 10.747], [2.636, 5.396, 2.109], [3.325, 1.898, 3.774], [10.168, 10.619, 8.127], [6.362, 5.348, 7.003], [3.411, 1.263, 9.375], [10.315, 5.254, 4.515], [1.149, 9.659, 3.388], [0.539, 2.438, 7.969], [10.3, 0.459, 10.274], [1.124, 10.654, 7.322]], "O": [[0.233, 1.585, 5.068], [1.842, 0.013, 6.489], [3.749, 2.486, 8.855], [2.373, 4.2, 1.53], [0.458, 8.504, 3.132], [9.813, 5.526, 3.273], [10.714, 3.994, 4.847], [6.67, 10.679, 8.92], [11.0, 2.091, 8.591], [1.858, 1.782, 0.868], [4.536, 7.259, 4.496], [8.146, 3.639, 10.607], [8.76, 5.488, 0.848], [5.23, 6.099, 6.792], [7.253, 8.817, 4.128], [2.129, 1.063, 9.793], [9.494, 1.915, 3.716], [10.929, 6.887, 1.288], [4.199, 9.219, 0.993], [8.113, 6.159, 9.792], [9.181, 1.218, 10.393], [2.125, 10.686, 0.165], [10.376, 5.059, 10.223], [1.604, 2.813, 7.336], [1.259, 4.895, 10.181], [0.37, 5.438, 7.695], [11.225, 10.742, 7.272], [3.925, 5.844, 2.222], [5.657, 10.942, 4.282], [6.333, 3.988, 7.037], [6.627, 1.601, 10.045], [5.348, 11.176, 1.692], [7.049, 1.36, 3.09], [6.688, 9.789, 6.454], [7.513, 8.293, 8.487], [6.028, 1.368, 7.489], [2.285, 9.956, 2.677], [1.91, 7.197, 8.914], [1.775, 8.16, 0.85], [6.45, 9.062, 1.644], [2.602, 0.826, 4.138], [1.804, 9.716, 8.059], [4.382, 0.321, 9.43], [0.335, 2.823, 2.734], [5.091, 4.701, 4.245], [11.325, 0.64, 11.165], [3.954, 3.256, 6.343], [8.235, 2.534, 8.201], [0.587, 7.832, 6.716], [7.655, 2.255, 5.579], [2.885, 3.182, 4.042], [3.235, 7.878, 6.738], [7.555, 5.971, 7.209], [1.612, 6.171, 2.593], [2.972, 5.497, 5.496], [0.029, 3.72, 0.364], [8.207, 11.237, 4.798], [10.357, 10.813, 9.459], [4.533, 1.732, 3.192], [6.385, 6.64, 2.805], [9.782, 7.098, 7.879], [8.971, 10.303, 7.578], [0.682, 10.514, 4.331], [10.4, 6.225, 5.468], [2.926, 4.89, 8.225], [8.654, 7.718, 2.227]], "Si": [[6.96, 10.189, 4.922], [8.12, 1.34, 4.315], [5.91, 0.644, 8.955], [7.078, 2.548, 7.059], [5.638, 0.562, 3.048], [7.472, 9.771, 7.868], [8.252, 6.875, 8.352], [3.11, 3.382, 7.701], [0.833, 7.436, 1.957], [9.523, 6.394, 1.936], [10.988, 6.611, 6.919], [8.103, 2.248, 9.81], [8.838, 5.075, 10.745], [1.581, 5.617, 8.776], [1.901, 8.174, 7.615], [1.315, 0.399, 5.0], [3.998, 6.72, 5.936], [7.164, 8.072, 2.702], [2.62, 9.52, 1.142], [1.149, 3.144, 1.387], [1.476, 0.646, 11.225], [10.915, 2.59, 4.061], [4.993, 6.121, 3.404], [3.749, 4.148, 5.005]]}}, "structure_relaxed_by_dft": {"cubic_cell_side_angstrom": 11.518, "positions_angstrom": {"B": [[5.361, 9.934, 1.474], [0.035, 4.577, 10.8], [2.629, 5.329, 2.069], [3.226, 1.795, 3.985], [10.015, 10.748, 8.397], [6.46, 5.314, 7.003], [3.569, 1.272, 9.424], [10.415, 5.251, 4.491], [1.197, 9.687, 3.535], [0.61, 2.323, 7.863], [10.246, 0.867, 10.234], [1.018, 10.596, 7.694]], "O": [[0.075, 1.49, 5.012], [1.289, 0.108, 6.83], [3.844, 2.492, 8.863], [2.429, 4.079, 1.58], [0.666, 8.438, 3.334], [9.891, 5.59, 3.273], [10.764, 3.956, 4.758], [6.79, 10.719, 8.93], [11.1, 1.966, 8.417], [1.752, 1.762, 0.711], [4.531, 7.221, 4.448], [7.926, 3.987, 10.552], [8.877, 5.6, 0.855], [5.361, 6.093, 6.717], [7.177, 8.8, 4.153], [2.275, 0.994, 9.763], [9.468, 1.924, 3.599], [10.977, 7.101, 1.382], [4.159, 9.411, 1.096], [8.335, 6.507, 9.925], [9.544, 1.978, 10.614], [2.048, 10.723, 0.114], [10.388, 5.014, 10.266], [1.687, 2.787, 7.311], [1.226, 4.905, 10.196], [0.389, 5.453, 7.711], [11.329, 10.43, 8.257], [3.89, 5.859, 2.171], [5.633, 10.969, 4.244], [6.439, 3.963, 6.845], [6.921, 1.573, 10.145], [5.503, 11.292, 1.663], [6.9, 1.52, 3.231], [6.729, 9.975, 6.42], [7.519, 8.327, 8.324], [6.199, 1.414, 7.611], [2.152, 10.191, 2.679], [1.959, 7.187, 8.927], [1.815, 8.238, 0.966], [6.419, 9.089, 1.664], [2.597, 0.789, 4.63], [2.028, 9.712, 7.985], [4.599, 0.406, 9.585], [0.344, 2.7, 2.697], [5.047, 4.651, 4.164], [11.426, 0.52, 10.825], [4.04, 3.271, 6.371], [8.337, 2.732, 8.268], [0.662, 7.84, 6.737], [7.875, 2.133, 5.677], [2.823, 3.114, 4.152], [3.338, 7.823, 6.759], [7.619, 5.861, 7.452], [1.552, 6.068, 2.491], [3.01, 5.477, 5.518], [0.046, 3.833, 0.417], [8.211, 11.253, 4.595], [9.565, 11.485, 9.443], [4.304, 1.55, 3.201], [6.368, 6.633, 2.755], [9.852, 7.136, 7.812], [9.085, 10.252, 7.529], [0.749, 10.437, 4.579], [10.565, 6.195, 5.461], [2.944, 4.87, 8.26], [8.644, 7.771, 2.281]], "Si": [[6.956, 10.236, 4.856], [8.131, 1.341, 4.285], [6.129, 0.66, 9.064], [7.23, 2.572, 7.089], [5.583, 0.582, 3.066], [7.534, 9.84, 7.806], [8.347, 6.959, 8.375], [3.172, 3.373, 7.717], [0.882, 7.466, 2.042], [9.591, 6.504, 1.976], [11.098, 6.635, 6.914], [8.205, 2.541, 9.889], [8.873, 5.265, 10.802], [1.599, 5.611, 8.793], [2.002, 8.153, 7.612], [1.175, 0.339, 5.239], [4.076, 6.683, 5.918], [7.128, 8.079, 2.706], [2.57, 9.66, 1.189], [1.143, 3.109, 1.361], [1.471, 0.615, 11.123], [10.915, 2.54, 3.987], [4.975, 6.087, 3.344], [3.751, 4.113, 5.014]]}}, "notes_on_the_results": {"known_limit": "Over the 6 cells of amorphous Si₆₇B₃₃ oxide, 4 of the 72 B atoms have only two neighbours. The learned potential's fast quench often leaves such atoms, so boron's coordination here, and the properties that depend on it, needn't be a real glass's."}, "run_times": ["melt and quench on the learned potential PET-MAD-S 1.6, 5 runs (102 atoms): 2,838 to 7,536 s each on 4 vCPUs (AMD EPYC, Intel Xeon).", "r²SCAN+rVV10 relaxation in VASP, 6 runs (102 atoms): 239 to 1,832 s each on 16 vCPUs (AMD EPYC, Intel Xeon).", "r²SCAN response to a field in VASP, 4 runs (102 atoms): 758 to 1,279 s each on 16 vCPUs (AMD EPYC, Intel Xeon).", "r²SCAN+rVV10 force constants in VASP, 4 runs (102 atoms): 414 to 1,774 s each on 16 vCPUs (AMD EPYC, Intel Xeon).", "r²SCAN+rVV10 elastic constants in VASP, 6 runs (102 atoms): 811 to 1,110 s each on 16 vCPUs (AMD EPYC, Intel Xeon).", "HSE06 levels in VASP, 4 runs (102 atoms): 129 to 156 s each on 16 vCPUs (AMD EPYC, Intel Xeon).", "r²SCAN optical spectrum in VASP, 4 runs (102 atoms): 443 to 654 s each on 16 vCPUs (AMD EPYC, Intel Xeon).", "melt and quench on the learned potential PET-MAD-S 1.6 (with VASP's single points, to correct its pressure) (102 atoms): 3,877 s on 4 vCPUs (Intel Xeon).", "r²SCAN response to a field in VASP (again, by damped steps, as the Born charges had missed their sum rule), 2 runs (102 atoms): 1,024 to 1,145 s each on 16 vCPUs (Intel Xeon)."]}